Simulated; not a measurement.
{"material": "amorphous Al₃₄Ba₃₀La₂₈Si₈ oxide", "nominal_atomic_percent": {"Al": 14.23, "Ba": 12.55, "La": 11.72, "O": 58.16, "Si": 3.35}, "how_its_cells_were_made": "The learned potential PET-MAD-S 1.6 cooled 6 melts of about 100 atoms (starting temperature 3900 to 4300 K) at 85 to 95 K/ps, with its pressure corrected to DFT's, to 45% of their starting temperature, and then to 300 K in a few ps. VASP, in r²SCAN+rVV10 without spin, then relaxed each glass's atoms and volume at 0 K. Springs kept the hot anions from pairing. So fast a quench leaves more disorder than a real glass has, and the composition may really crystallise or unmix.", "cell": "Number 1 of 6. One cell's values scatter about the glass's.", "atoms_in_the_cell": {"Al": 14, "Ba": 13, "La": 12, "O": 58, "Si": 3}, "structure": {"method": "A learned potential's quench, last relaxed in r²SCAN+rVV10 by our DFT code.", "cubic_cell_side_angstrom": 11.871, "positions_angstrom": {"Al": [[0.69, 6.83, 7.84], [9.08, 6.24, 7.9], [4.03, 0.73, 7.15], [4.95, 9.37, 6.25], [0.96, 5.57, 0.16], [9.01, 8.49, 2.71], [0.11, 8.19, 10.63], [8.75, 0.68, 9.18], [4.34, 2.16, 2.26], [5.71, 4.23, 0.39], [2.35, 7.78, 5.4], [8.26, 8.87, 5.78], [3.78, 11.34, 0.94], [0.97, 11.13, 0.01]], "Ba": [[2.84, 11.3, 4.23], [7.29, 8.96, 8.99], [3.25, 9.4, 9.4], [10.89, 6.53, 4.86], [10.31, 0.03, 3.18], [2.9, 5.36, 2.94], [11.04, 9.5, 7.94], [6.98, 5.85, 3.08], [11.4, 3.95, 9.01], [1.15, 2.23, 0.82], [3.38, 3.42, 9.71], [5.92, 6.01, 7.23], [0.69, 8.51, 1.91]], "La": [[7.15, 11.84, 6.66], [4.68, 2.95, 5.22], [9.17, 6.94, 11.59], [6.19, 0.7, 11.11], [5.84, 8.95, 0.79], [8.02, 3.94, 10.19], [10.16, 4.23, 1.89], [9.48, 10.7, 11.62], [8.63, 3.21, 5.72], [0.88, 2.47, 4.6], [11.2, 0.78, 7.14], [6.67, 11.34, 3.15]], "O": [[2.94, 1.36, 5.92], [8.34, 7.35, 6.72], [5.89, 3.05, 10.94], [7.3, 8.82, 2.62], [5.2, 3.68, 1.98], [6.47, 4.42, 5.24], [9.39, 8.63, 4.44], [4.69, 11.06, 6.68], [0.99, 9.49, 11.34], [9.34, 4.57, 4.01], [0.95, 1.87, 8.69], [7.26, 11.57, 9.17], [8.45, 1.69, 10.56], [2.38, 6.59, 0.53], [1.26, 4.27, 10.93], [1.74, 0.33, 10.71], [6.59, 9.49, 5.49], [4.35, 5.1, 11.51], [3.38, 0.76, 8.79], [5.11, 1.24, 3.56], [11.36, 11.82, 0.59], [8.84, 10.14, 6.85], [4.16, 1.2, 0.81], [0.98, 7.9, 6.5], [4.6, 10.69, 11.38], [8.69, 4.54, 7.7], [3.97, 4.3, 7.37], [5.5, 1.72, 6.98], [0.18, 0.26, 5.0], [2.09, 11.14, 1.39], [1.53, 5.3, 7.68], [4.44, 7.74, 10.99], [5.11, 8.43, 7.71], [3.53, 9.04, 5.26], [7.79, 8.86, 11.46], [4.66, 10.55, 2.26], [8.09, 0.81, 4.67], [3.37, 6.45, 6.03], [10.17, 11.57, 9.33], [1.2, 11.15, 8.25], [8.87, 1.46, 7.61], [8.24, 6.49, 9.43], [11.26, 2.37, 2.73], [2.75, 2.58, 2.93], [11.07, 2.84, 6.23], [7.42, 11.61, 1.0], [7.26, 5.06, 0.46], [9.41, 6.82, 2.2], [9.89, 4.53, 11.3], [2.32, 4.23, 5.31], [10.83, 6.45, 7.78], [1.06, 7.72, 9.26], [4.78, 6.83, 1.58], [11.68, 6.88, 11.74], [10.07, 9.53, 1.78], [0.52, 4.91, 1.75], [10.35, 8.72, 10.3], [1.52, 7.32, 3.93]], "Si": [[3.98, 6.6, 0.16], [1.77, 0.53, 9.1], [2.76, 5.06, 6.62]]}}, "density": {"method": "The volume that VASP's r²SCAN+rVV10 gave after the learned potential's quench.", "known_error": "It was 4% from the measured density (root mean square) in 45 oxide glasses and dense films.", "g_per_cm3": 4.81}, "thermal_conductivity": {"method": "Calculated by the harmonic theory of Allen and Feldman, in r²SCAN+rVV10 without spin, by our plane-wave PAW DFT code. That relaxed the cell's atoms again at its volume, to 0.003 eV/Å, and found its force constants by perturbation theory, at 500 eV and Γ. They were interpolated to 4×4×4 wavevectors, with the long-ranged forces of the Born charges. A mode's diffusivity sums its couplings to the others by the heat flux, and we gave that sum's delta function a Gaussian's standard deviation of 0.95 meV, which is four spacings of the lower half of the modes. The modes have Bose–Einstein statistics, and the structure is frozen at every temperature. Anharmonicity, the long free paths of sound waves, any electrons' heat and a film's interfaces are left out.", "known_error": "It usually reads low, and it failed its check on films. For about 55 bulk oxide glasses at room temperature, it gave a median 0.8 of the measured value, and 0.65 to 1.1 for eight in ten. About a quarter of those were measured as diffusivities, which we multiplied by our own heat capacities. For 19 oxide and nitride films the median was 0.8 too, but that range was 0.5 to 1.6, and it predicted the changes between one laboratory's films no better than assuming none. In–Zn and In–Ga–Zn oxides read 0.45 to 0.75, and no oxide of Hf or Zr could be checked. Other temperatures are nearly unchecked, and the cold values can be much lower still, as Si₃N₄'s was at 100 K.", "at_300_k_w_per_m_k": 0.601, "along_x_y_and_z_at_300_k_w_per_m_k": [0.634, 0.598, 0.571], "by_temperature_w_per_m_k": {"100 K": 0.341, "150 K": 0.45, "200 K": 0.521, "250 K": 0.569, "300 K": 0.601, "400 K": 0.64, "500 K": 0.661, "600 K": 0.673}}, "dielectric_response": {"method": "Perturbation theory in r²SCAN+rVV10 by our DFT code, on a shifted 2×2×2 mesh, with the ions' part from the harmonic modes at Γ. One soft mode can dominate that part in a cell.", "known_error": "These weren't themselves checked against measurements. In 356 oxide cells both constants were a median 2% above those of a method in VASP, whose static constant erred by about 25% against measured oxides. That one was 1.6 to 1.8 times too high for five of nine films with much La or Zr, and only 0.4 to 0.6 of the four highest measured constants, those of Nb₂O₅, SrTa₂O₆, LaLuO₃ and a bismuth borate.", "electronic_dielectric_constant": 3.3, "static_dielectric_constant": 13.7, "mean_born_charges_e": {"Al": 2.5, "Ba": 2.66, "La": 3.84, "O": -2.15, "Si": 3.05}}, "run_times": ["r²SCAN+rVV10 relaxation, perturbation theory with a field and Allen–Feldman sums in our DFT code (100 atoms): 659 s on 16 vCPUs (AMD EPYC)."]}